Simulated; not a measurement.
{"formula": "YZrTe3", "space_group": "P2_1/m", "property": "orbital make-up of the electronic states", "method": {"name": "r²SCAN+rVV10, with Löwdin's projections of the states", "program": "our DFT code", "known_error": "In our tests on 61 crystals, our DFT code and VASP agreed within 0.05 eV on a centre and 1 point on a share nine times in ten, but another choice of orbitals often changes a share by 10 to 60% of itself, and typically moves a centre by 0.1 eV, or by 0.3 for an early metal's d and 0.7 for a metal's p."}, "notes": ["Our DFT code projects the states on free atoms' orbitals, made orthogonal by Löwdin's method, and our own script averages over energy, so counts and shares are approximate.", "A shell's centre is the mean energy of the middle 80% of its filled states, over all its element's atoms, and its marks are the means around their 10% and 90% points. Its count includes its share of the bonds, so a formally empty shell has one too.", "Energies are from the Fermi level, and states are counted down to −17 eV. A shell may have gaps between its marks, so its centre is a mean and needn't be a level. Weight in a distant band can pull a mark far out, and the centre too.", "Densities of states are of both spins, and are converged to about 5%, except beside narrow peaks and in dips. Those at the Fermi level are averaged over about 0.1 eV, so beside a steep edge they take in its tail.", "The rest of the states lies in shells that aren't named, such as most elements' outer s, or in no orbital, as between the atoms. Most metals' empty p shells aren't projected on, so their neighbours' counts and shares take in part of that weight.", "The d shell of Y is wide enough to take in part of the neighbours' states, so its weight in the filled states and at the Fermi level can be too high.", "These states are calculated without spin–orbit coupling, which would split Te 5p.", "The remaining notes are on the crystal's structure and ground state.", "r²SCAN+rVV10 can give a metal moments that are too large, or that the real one lacks, and can choose the wrong order."], "caution": "The crystal's structure or ground state is in some doubt; see the notes after the results.", "structure": {"cell": {"a": 8.353, "b": 4.148, "c": 8.667, "beta": 99.33}, "sites": [["Y", "2e", 0.1091, 0.25, 0.2836], ["Zr", "2e", 0.6285, 0.25, 0.1379], ["Te", "2e", 0.128, 0.25, 0.9076], ["Te", "2e", 0.5975, 0.25, 0.7971], ["Te", "2e", 0.7996, 0.25, 0.4557]], "relaxed_in": "r²SCAN+rVV10", "starting_structure": "a calculated one from the Alexandria database"}, "values": {"filled_shells": {"Y 4d": {"electrons_per_atom": 1.9, "centre_eV": null, "lower_mark_eV": null, "upper_mark_eV": -1.2}, "Zr 4d": {"electrons_per_atom": 3.0, "centre_eV": -2.71, "lower_mark_eV": null, "upper_mark_eV": -0.4}, "Te 5s": {"electrons_per_atom": 1.7, "centre_eV": -11.61, "lower_mark_eV": -12.4, "upper_mark_eV": -9.9}, "Te 5p": {"electrons_per_atom": 4.5, "centre_eV": -3.23, "lower_mark_eV": -5.1, "upper_mark_eV": -1.5}}, "states_at_the_fermi_level_per_eV_per_atom": 0.13, "mean_states_per_eV_per_atom_in_ranges_from_the_fermi_level": {"−1.5 to 0 eV": 0.33, "−0.3 to 0 eV": 0.22, "0 to 0.3 eV": 0.36, "0 to 1.5 eV": 0.5}, "shares_at_the_fermi_level_percent": {"Zr 4d": 66, "Te 5p": 16, "Y 4d": 12, "Te 5s": 1, "the rest": 6}, "states_at_the_fermi_level_per_eV_per_atom_of_its_element": {"Y 4d": 0.075, "Zr 4d": 0.42, "Te 5s": 0.002, "Te 5p": 0.033}}, "ground_state": {"method": "r²SCAN+rVV10", "program": "our DFT code", "energy_above_hull_meV_per_atom": 95, "magnetic_order": "antiferromagnetic", "kind_of_order_is_decided_in_this_method": false}, "notes_on_the_results": {"notes": ["Part of Y 4d lies far down, among the s bands, which pull its lower mark down to −9.8 eV, and can pull its centre too, which comes out at −3.45 eV, so neither is given as a value.", "Part of Zr 4d lies far down, among the s bands, which pull its lower mark down to −7.2 eV, so that isn't given as a value.", "Within 1.5 eV of the Fermi level the density of states, per eV and atom and averaged over about 0.1 eV, is highest (1.16) at the upper end of that range. Within 1.5 eV of the Fermi level it is lowest (0.12) at −0.05 eV.", "The remaining notes are on the crystal's structure and ground state.", "The magnetic order is undecided, since the lowest states are too close to rank with confidence.", "In its magnetic order, a distortion strains the crystal by up to 0.4% and shifts atoms by up to 0.10 Å, which is averaged out in the structure that is given.", "The ground state's bands, in r²SCAN+rVV10, touch or overlap only slightly, and that functional can close a real gap."]}, "run_times": {"this_property": ["Our DFT code, r²SCAN+rVV10 single point with density of states (40 atoms, 45 k-points, 288-point k-mesh for the density of states, spin-polarised): 55 min on 16 vCPUs (Intel Xeon)."]}}